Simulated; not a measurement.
{"fragment": "BHOH", "formula": "BH2O", "face": "Mo(321)", "about": "Part of a network of reactions for the thermal atomic layer deposition of Mo on itself. The slab was cut from the crystal at rev-vdW-DF2's lattice (a = 3.149 Å), and is 8.2 Å thick, with its lowest 45% of atoms held. It has narrow (110) terraces, between close-packed steps. In rev-vdW-DF2's tests of this slab with Cl, CO and an adatom, a finer k-mesh than the energies' moved an energy of adsorption by up to 0.02 eV (0.9%), a wider cell (where the site was the same) by 0.010 eV (0.5%), and more held layers by 0.007 eV (0.4%), where the percentages are of those energies' mean size.", "method": "Plane-wave PAW DFT. rev-vdW-DF2 made the structures and vibrations, from starts that learned potentials proposed, and r²SCAN+rVV10, optB88-vdW and RPBE are single points on those structures. optB88-vdW is close kin to rev-vdW-DF2, so their agreement shows little, and RPBE has no dispersion, so it binds large fragments too weakly. A star marks what is adsorbed. Each fragment is alone in its cell on a clean face, where a film that grows is crowded and rough. Energies are electronic, with no zero-point energy unless they say so. The slab is Mo66, with its lowest 30 atoms held, in a cell of 1.11 nm² by 25 Å, with a dipole correction. Its k-mesh is 2×2 shifted for structures and 3×3 for energies, which are extrapolated from a Gaussian smearing of 0.2 eV. Each energy had a search for lower electronic states. rev-vdW-DF2's also tested for a magnet, and the other methods have spin only where it found one. Free molecules and solids were relaxed in rev-vdW-DF2 too, in cells and meshes of their own, and each method has one cutoff for them and the slab. Atoms count as bonded within 1.22 times the sum of their covalent radii plus 0.1 Å, and hollows of different stacking aren't told apart. Wavenumbers are with the slab held still, so by the reduced mass the stretch of a bond to one of its atoms is too low, by up to about half where that atom is much the lighter.", "search": "The learned potential PET-MAD relaxed 40 starts, which were made by docking it at random sites. It then tried 16 changes to the lowest. Another learned potential relaxed 96 more starts. DFT relaxed 5 of the proposed structures.", "known_errors": ["Against 9 binding energies of H, O and small molecules on Ru, Rh and Ir, derived from measurements, the mean absolute error was 0.33 eV (29% of the mean size) in rev-vdW-DF2, 0.49 (43%) in r²SCAN+rVV10, 0.33 (29%) in optB88-vdW and 0.29 (25%) in RPBE. In rev-vdW-DF2, all of them were too strong. RPBE's error is mostly that of NH₃ and two alkanes, which it binds too weakly or not at all. In rev-vdW-DF2, 7 differences between them of over 0.2 eV (0.61 on average) were 25% off, and 100% had the right sign. So rev-vdW-DF2 missed our pass mark (0.2 eV and 25%, with differences under 50% off and 85% right in sign). Trends between faces are barely tested. No measured case had a halogen, a precursor or a large ligand, or was on Mo or a compound.", "A random 75 early fragments were searched again, about three times as hard and from another seed. In rev-vdW-DF2 that found a state over 0.1 eV lower (3% of a mean formation energy) in 6 of them, by at most 0.8 eV. The larger ones among them had had about 50 to 65 starts on PET-MAD, where later ones have 112."], "first_starts_that_became_something_else_on_PET-MAD": {"BOH* + H*": 1}, "formation_energy_eV": {"reaction": "BH3(g) + H2O(g) → BHOH* + 1.5 H2(g)", "rev-vdW-DF2": -3.3, "r²SCAN+rVV10": -3.53, "optB88-vdW": -3.15, "RPBE": -2.55, "range": "0.98 eV, 31% of their mean size (0.38 eV without RPBE)", "signs": "agree"}, "in_rev-vdW-DF2": {"bonded": "B to 4 Mo; H to 1 Mo; O to 1 Mo", "bonds_to_the_slab_Å": {"B1–Mo(s)": [2.27, 2.3, 2.55, 2.57], "H2–Mo(s)": [1.85], "O3–Mo(s)": [2.27]}, "own_bonds_Å": {"B1–H2": 1.33, "B1–O3": 1.48, "O3–H4": 0.98}, "bader_charge_e": -0.75, "bader_charges_e": {"B1": 0.56, "H2": -0.52, "O3": -1.35, "H4": 0.56}, "work_function_eV": {"clean": 4.45, "with_it": 4.1}, "d_band_centre_of_the_bonded_atoms_when_clean_eV": -0.2, "largest_move_of_a_slab_atom_Å": 0.12, "wavenumbers_cm-1": "120 228 268 310 413 420 554 903 987 1561 1629 3537", "poses_and_their_eV_above_it_on_the_structures_mesh": [["B to 4 Mo; H to 1 Mo; O to 1 Mo", 0.0], ["B to 4 Mo; H to 1 Mo; O to 1 Mo", 0.15], ["B to 4 Mo; H to 1 Mo; O to 1 Mo", 0.19], ["B to 3 Mo; H to 1 Mo", 0.5], ["B to 3 Mo; H to 1 Mo; O to 1 Mo", 0.57]], "structure_Å": "B1 0.00 0.00 0.45; H2 1.11 0.47 1.01; O3 -0.71 -0.64 1.58; H4 -0.14 -0.84 2.36; Mo(s) 0.85 -1.52 -1.45; Mo(s) -1.18 0.38 -1.48; Mo(s) 1.76 0.89 -0.67; Mo(s) -1.09 -2.27 0.05"}, "run_times": ["a search for a fragment's poses with the learned potential PET-MAD (70 atoms): 112 s on 16 vCPUs (AMD EPYC).", "relaxations with a learned potential, and not DFT (70 atoms): 17 s on one shared H100.", "rev-vdW-DF2 relaxation of a slab, 6 runs (66 to 70 atoms): 29 to 232 s each on 16 vCPUs (AMD EPYC, Intel Xeon).", "rev-vdW-DF2 single point on a slab, with a search for lower electronic states, 3 runs (66 to 70 atoms): 16 to 681 s each on 16 vCPUs (AMD EPYC, Intel Xeon).", "r²SCAN+rVV10 single point on a slab, with a search for lower electronic states, 2 runs (66 to 70 atoms): 117 to 225 s each on 16 vCPUs (AMD EPYC, Intel Xeon).", "optB88-vdW single point on a slab, with a search for lower electronic states, 2 runs (66 to 70 atoms): 36 to 71 s each on 16 vCPUs (AMD EPYC, Intel Xeon).", "RPBE single point on a slab, with a search for lower electronic states, 2 runs (66 to 70 atoms): 34 to 110 s each on 16 vCPUs (AMD EPYC, Intel Xeon).", "rev-vdW-DF2 force constants of an adsorbate by finite differences in the DFT code (70 atoms): 361 s on 16 vCPUs (AMD EPYC)."]}